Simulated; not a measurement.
{"formula": "ScMg3Ir8", "space_group": "P3m1", "property": "relaxed structure and formation energy", "method": {"name": "r²SCAN", "program": "dft", "known_error": "On alloys and other crystals with few anions or none in our tests, it missed measured formation enthalpies by 0.05 eV per atom and volumes by 1.5% on average. Its competing phases and elements may have used any of our builds. Put on one zero, their energies agreed within 0.13 meV per atom in nine of ten, but about one magnetic run in fifty ended in another state."}, "notes": ["A learned potential took the relaxation's first steps, and DFT finished it. No distortion of lower symmetry was looked for, except any that an order of spins or orbitals brings, so the crystal may be unstable against one.", "The values with spin–orbit coupling rest on a further run, with no atom moved. All the others leave it out.", "The hull is built from a list of measured and predicted phases of these elements, in the same method. Most of those were relaxed by a learned potential and then loosely by DFT, which in a few left the potential's cell as it was.", "In our tests the cohesive energies of 22 transition metals missed by 0.4 eV per atom on average, and a compound carries its elements' errors in proportion.", "The states at the Fermi level are averaged over about 0.1 eV.", "A label such as Mg1 counts that element's sites, in the structure's order.", "The formation energy is relative to hcp Sc (ferromagnetic in r²SCAN, unlike the real metal; the moments lower that metal by about 40 meV per Sc atom), hcp Mg and fcc Ir.", "Our list of phases has no other structure of this formula, so none was compared."], "structure": {"cell": {"a": 5.168, "c": 8.433}, "sites": [["Sc", "1a", 0, 0, 0], ["Mg", "1a", 0, 0, 0.3659], ["Mg", "1b", "1/3", "2/3", 0.4942], ["Mg", "1b", "1/3", "2/3", 0.8515], ["Ir", "1c", "2/3", "1/3", 0.4236], ["Ir", "1c", "2/3", "1/3", 0.9227], ["Ir", "3d", 0.495, 0.505, 0.1744], ["Ir", "3d", 0.8381, 0.1619, 0.6751]], "relaxed_in": "r²SCAN", "before_relaxation": {"source": "a guess, made by putting other elements into another crystal's structure, and relaxing or resizing it with learned potentials", "space_group": "P3m1", "cell": {"a": 5.204, "c": 8.299}, "sites": [["Sc", "1a", 0, 0, 0], ["Mg", "1a", 0, 0, 0.3696], ["Mg", "1b", "1/3", "2/3", 0.4977], ["Mg", "1b", "1/3", "2/3", 0.8597], ["Ir", "1c", "2/3", "1/3", 0.4317], ["Ir", "1c", "2/3", "1/3", 0.9305], ["Ir", "3d", 0.4942, 0.5058, 0.1812], ["Ir", "3d", 0.8394, 0.1606, 0.6822]]}}, "values": {"formation_energy_eV_per_atom": -0.467, "energy_above_hull_meV_per_atom": 0, "cohesive_energy_eV_per_atom": 5.98, "band_gap_eV": 0.0, "states_at_fermi_level_per_eV_per_atom": 0.57, "unenhanced_sommerfeld_coefficient_mJ_per_K2_per_mol_of_atoms": 1.34, "density_g_per_cm3": 14.09, "volume_Å3_per_atom": 16.26, "magnetic_order": "none", "formation_energy_with_spin_orbit_eV_per_atom": -0.476, "band_gap_with_spin_orbit_eV": 0.0, "states_at_fermi_level_with_spin_orbit_per_eV_per_atom": 0.67, "dimensions_of_bonding": 3, "is_polar": true, "nearest_neighbours_Å": {"Ir–Ir": 2.51, "Sc–Ir": 2.97, "Mg–Ir": 2.98}, "neighbours": {"Sc": "12 Ir (6 at 2.97, 3 at 3.05 and 3 at 3.10 Å) and 4 Mg (1 at 3.09 and 3 at 3.24 Å)", "Mg1": "12 Ir (3 at 2.98, 3 at 3.02 and 6 at 3.05 Å), 1 Sc at 3.09 Å and 3 Mg at 3.17 Å", "Mg2": "12 Ir (6 at 3.00, 3 at 3.04 and 3 at 3.06 Å) and 4 Mg (1 at 3.01 and 3 at 3.17 Å)", "Mg3": "12 Ir (6 at 2.98, 3 at 3.04 and 3 at 3.08 Å), 1 Mg at 3.01 Å and 3 Sc at 3.24 Å", "Ir1": "6 Ir (3 at 2.60 and 3 at 2.62 Å) and 6 Mg (3 at 3.02 and 3 at 3.04 Å) [icosahedron]", "Ir2": "6 Ir (3 at 2.59 and 3 at 2.62 Å), 3 Mg at 3.04 Å and 3 Sc at 3.05 Å [icosahedron]", "Ir3": "6 Ir at 2.51 to 2.66 Å, 2 Sc at 2.97 Å and 4 Mg (2 at 3.05, 1 at 3.06 and 1 at 3.08 Å) [icosahedron]", "Ir4": "6 Ir at 2.51 to 2.66 Å, 5 Mg (3 at 2.98 and 2 at 3.00 Å) and 1 Sc at 3.10 Å [icosahedron]"}, "lowest_mixture_of_other_formulas": [{"formula": "Mg2Ir3", "space_group": "C2/m", "share_of_atoms": 0.417, "formation_energy_eV_per_atom": -0.377, "structure_is_from": "the Materials Project"}, {"formula": "MgIr3", "space_group": "Imm2", "share_of_atoms": 0.333, "formation_energy_eV_per_atom": -0.28, "structure_is_by_analogy": true}, {"formula": "ScIr2", "space_group": "P6_3/mmc", "share_of_atoms": 0.25, "formation_energy_eV_per_atom": -0.848, "structure_is_from": "OQMD"}], "energy_above_that_mixture_meV_per_atom": -5}, "notes_on_the_results": {"notes": ["The ScIr₂ in the mixture lies 37 meV per atom below a measured form, which is in space group Fd-3m (COD 2310175).", "The relaxed crystal is itself among the listed phases, one built by analogy with a form of ScMg₃Co₈.", "No lower state came from starting with parallel spins."]}, "run_times": {"relaxation_and_ground_state": ["The learned potential PET-MAD, first guess at the structure, which DFT may not use (12 atoms): 21 s on 4 vCPUs (AMD EPYC).", "r²SCAN single point, 5 runs (12 atoms): from 13 s (240 k-points, light settings) to 33 s (576 k-points) on 4 vCPUs (AMD EPYC), summing to 1.9 min.", "r²SCAN relaxation, 2 runs (12 atoms): 13 s (240 k-points, 6 steps) and 18 s (576 k-points, 4 steps) on 16 vCPUs (AMD EPYC).", "r²SCAN single point with band energies (12 atoms, 288 k-points, bands at 173 k-points): 21 s on 16 vCPUs (AMD EPYC).", "r²SCAN single point with density of states (12 atoms, 144 k-points, 1,152-point k-mesh for the density of states): 13 s on 16 vCPUs (AMD EPYC).", "r²SCAN+SOC single point with density of states (12 atoms, 144 k-points, 1,152-point k-mesh for the density of states): 39 s on 16 vCPUs (AMD EPYC).", "Together these used 37 vCPU-minutes."]}}